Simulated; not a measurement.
{"formula": "CsCrSn2Br8", "space_group": "P-1", "property": "band gap", "method": {"name": "HSE06, without phonons or spin–orbit coupling, but for the values that name the coupling", "program": "dft", "known_error": "In our tests on 44 magnetic insulators of 3d metals, HSE06 missed the measured gap, mostly an edge of absorption, by 0.7 eV on average, and was usually too wide."}, "notes": ["Whether the gap is direct is judged in the zone of the magnetic cell, which is twice as large as the crystal's primitive cell and folds its bands.", "That is with the moments along c, and is only an estimate, since a magnet's band edges may be other states in the two methods.", "The remaining notes are on the crystal's structure and ground state.", "r²SCAN+U+rVV10 can choose the wrong magnetic order, or give one to a crystal that really has none."], "values": {"band_gap_eV": 2.31, "gap_type": "indirect", "least_direct_gap_eV": 2.48, "band_gap_with_spin_orbit_eV": 2.29, "sizes_of_the_largest_moments_within_atomic_spheres_μB": {"Cr": 2.92}}, "structure": {"cell": {"a": 7.099, "b": 6.968, "c": 8.379, "alpha": 73, "beta": 89.34, "gamma": 90.56}, "sites": [["Cs", "1a", 0, 0, 0], ["Cr", "1g", 0, 0.5, 0.5], ["Sn", "2i", 0.4495, 0.4952, 0.2602], ["Br", "2i", 0.0463, 0.424, 0.224], ["Br", "2i", 0.2458, 0.7753, 0.406], ["Br", "2i", 0.2481, 0.2473, 0.6238], ["Br", "2i", 0.4643, 0.7752, 0.9528]], "relaxed_in": "r²SCAN+U+rVV10 (U = 1 eV on Cr)", "starting_structure": "a calculated one from the Alexandria database"}, "ground_state": {"method": "r²SCAN+U+rVV10", "program": "dft", "energy_above_hull_meV_per_atom": 22, "band_gap_eV": 1.55, "band_gap_with_spin_orbit_eV": 1.53, "magnetic_order": "antiferromagnetic"}, "notes_on_the_results": {"notes": ["The gap with spin–orbit coupling is HSE06's, less the 0.02 eV that the coupling takes from the gap in r²SCAN+U+rVV10 on this structure."]}, "run_times": {"this_property": ["HSE06 single point with band energies (24 atoms, 12 k-points, bands at 8 k-points, spin-polarised): 64 s on 32 vCPUs (Intel Xeon)."]}}